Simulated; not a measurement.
{"formula": "Ag5Fe2F12", "space_group": "C2/m", "property": "orbital make-up of the electronic states", "method": {"name": "r²SCAN+U (U = 2.5 eV on Fe), with Löwdin's projections of the states", "program": "our DFT code", "known_error": "In our tests on eleven compounds of Cr to Ni, VASP's U, which acts on other orbitals than our DFT code's, gave the d states 1 to 9 points more of the valence edge, in one made the lowest empty state another band's, and moved the d states' centre up by up to 0.4 eV and the anion's p down by up to 0.6 in the five where those were compared, while another choice of orbitals often changes a share by 10 to 60% of itself."}, "notes": ["Our DFT code projects the states on free atoms' orbitals, made orthogonal by Löwdin's method, and our own script averages over energy, so counts and shares are approximate.", "A shell's centre is the mean energy of the middle 80% of its filled states, over all its element's atoms, and its marks are the means around their 10% and 90% points. Its count includes its share of the bonds, so a formally empty shell has one too.", "What a shell has below the lowest energy that is counted, as in the 2s bands of N, O and F, is left out, so its count can be short.", "Energies are from the valence-band top, and states are counted down to −12 eV. A shell may have gaps between its marks, so its centre is a mean and needn't be a level. Weight in a distant band can pull a mark far out, and the centre too.", "The U lowers the filled states of the shell that it acts on and raises the empty ones, so these figures depend on its size.", "The shares of the highest filled and the lowest empty state are means over any states that are degenerate with them. Those within 0.3 eV can differ, since a flatter band nearby can outweigh that state.", "The rest of the states lies in shells that aren't named, such as most elements' outer s, or in no orbital, as between the atoms. Most metals' empty p shells aren't projected on, so their neighbours' counts and shares take in part of that weight.", "The remaining notes are on the crystal's structure and ground state.", "r²SCAN+U can choose the wrong magnetic order, or give one to a crystal that really has none."], "caution": "The crystal's structure or ground state is in some doubt; see the notes after the results.", "structure": {"cell": {"a": 12.744, "b": 6.133, "c": 7.426, "beta": 108.82}, "sites": [["Ag", "2a", 0, 0, 0], ["Ag", "4i", 0.2891, 0, 0.0987], ["Ag", "4i", 0.3011, 0, 0.6925], ["Fe", "4h", 0, 0.2512, 0.5], ["F", "4i", 0.0042, 0, 0.669], ["F", "4i", 0.4966, 0, 0.3227], ["F", "8j", 0.1317, 0.2344, 0.0583], ["F", "8j", 0.1553, 0.2645, 0.5774]], "relaxed_in": "r²SCAN+U (U = 2.5 eV on Fe)", "starting_structure": "a calculated one from the Alexandria database"}, "values": {"filled_shells": {"Ag 4d": {"electrons_per_atom": 9.8, "centre_eV": -1.32, "lower_mark_eV": -3.7, "upper_mark_eV": -0.5}, "Fe 3d": {"electrons_per_atom": 5.5, "centre_eV": -7.48, "lower_mark_eV": -8.8, "upper_mark_eV": -3.6}, "F 2p": {"electrons_per_atom": 5.7, "centre_eV": -4.45, "lower_mark_eV": -6.4, "upper_mark_eV": -2.3}}, "shares_within_0.3_eV_of_the_valence_band_top_percent": {"Ag 4d": 71, "F 2p": 27, "the rest": 1}, "shares_within_0.3_eV_of_the_conduction_band_bottom_percent": {"Ag 4d": 61, "F 2p": 35, "the rest": 3}, "shares_of_the_highest_filled_state_percent": {"Ag 4d": 63, "F 2p": 35, "the rest": 2}, "shares_of_the_lowest_empty_state_percent": {"Ag 4d": 62, "F 2p": 34, "Fe 3d": 1, "the rest": 4}}, "ground_state": {"method": "r²SCAN+U", "program": "our DFT code", "energy_above_hull_meV_per_atom": 52, "magnetic_order": "antiferromagnetic"}, "notes_on_the_results": {"notes": ["The remaining notes are on the crystal's structure and ground state.", "The crystal has moments on Ag, which has no U, and in our tests on such compounds the gap in r²SCAN+U was typically a third of HSE06's."]}, "run_times": {"this_property": ["Our DFT code, r²SCAN+U single point with density of states (38 atoms, 80 k-points, 336-point k-mesh for the density of states, spin-polarised): 5.5 min on 16 vCPUs (AMD EPYC)."]}}